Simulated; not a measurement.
{"formula": "Ag2Nb(S2)(P2S6)", "space_group": "Pnma", "property": "relaxed structure and ground state", "method": {"name": "r²SCAN", "program": "dft", "in_general": "The crystal is relaxed with density functional theory in a plane-wave PAW code, using r²SCAN, a meta-GGA functional, with spin. DFT starts from a learned potential's guess (PET-MAD or PET-OMat) where that lies near the starting structure, and from the starting structure too where the guess goes far. A few collinear magnetic orders are tried wherever a moment survives, and the relaxation keeps the starting symmetry unless such an order lowers it. All this is at 0 K, for perfectly ordered crystals, without zero-point energy, spin–orbit coupling, a Hubbard U or long-range dispersion forces."}, "structure": {"cell": {"a": 12.395, "b": 26.633, "c": 6.813}, "sites": [["Ag", "8d", 0.0819, 0.0552, -0.0039], ["Ag", "8d", 0.1559, 0.0395, 0.5436], ["Nb", "8d", 0.1385, 0.696, 0.9753], ["P", "8d", 0.1128, 0.6064, 0.3172], ["P", "8d", 0.1646, 0.6073, 0.6352], ["S", "4c", 0.0268, 0.25, 0.049], ["S", "4c", 0.1963, 0.25, 0.5051], ["S", "4c", 0.2911, 0.25, 0.7453], ["S", "4c", 0.4335, 0.25, 0.2084], ["S", "8d", 0.0136, 0.6644, 0.2591], ["S", "8d", 0.0284, 0.6215, 0.7892], ["S", "8d", 0.0373, 0.538, 0.2902], ["S", "8d", 0.2469, 0.541, 0.6813], ["S", "8d", 0.2373, 0.166, 0.1872], ["S", "8d", 0.2475, 0.6206, 0.1576]], "relaxed_in": "r²SCAN", "starting_structure": "a measured one from the Crystallography Open Database", "before_relaxation": {"space_group": "Pnma", "cell": {"a": 12.219, "b": 26.372, "c": 6.752}, "sites": [["Ag", "8d", 0.0848, 0.0546, 0.0133], ["Ag", "8d", 0.1493, 0.0437, 0.5078], ["Nb", "8d", 0.1325, 0.6956, 0.9667], ["P", "8d", 0.1068, 0.6064, 0.3074], ["P", "8d", 0.1576, 0.6071, 0.6257], ["S", "4c", 0.0351, 0.25, 0.0604], ["S", "4c", 0.2002, 0.25, 0.4996], ["S", "4c", 0.2977, 0.25, 0.7404], ["S", "4c", 0.4388, 0.25, 0.1957], ["S", "8d", 0.005, 0.6645, 0.251], ["S", "8d", 0.0188, 0.6228, 0.7765], ["S", "8d", 0.0309, 0.5375, 0.2804], ["S", "8d", 0.2346, 0.5393, 0.6737], ["S", "8d", 0.2417, 0.1659, 0.1764], ["S", "8d", 0.2434, 0.6213, 0.1479]]}}, "values": {"volume_Å3_per_atom": 21.62, "density_g_per_cm3": 3.7, "formation_energy_eV_per_atom": -0.487, "cohesive_energy_eV_per_atom": 3.76, "band_gap_eV": 1.91, "least_direct_gap_eV": 1.94, "magnetic_order": "none"}, "measured": ["The calculation began from the structure of COD 1509676 (Wu and Bensch, Journal of Solid State Chemistry, 2008, doi:10.1016/j.jssc.2008.11.017)."], "notes_on_the_results": {"notes": ["Relaxed Ag₂Nb(S₂)(P₂S₆): space group Pnma, 104 atoms in the primitive cell, 21.62 Å³ per atom, 3.70 g/cm³", "Neighbours: Ag1 has 4 S (3 at 2.49 to 2.67 and 1 at 3.24 Å) and 1 Ag at 3.24 Å [AgS₄, with angles of 74 to 151°; 2 more S at 3.58 to 3.59 Å]. Ag2 has 5 S at 2.59 to 3.07 Å and 1 Ag at 3.24 Å. Nb has 8 S at 2.48 to 2.72 Å and 1 Nb at 2.88 Å. P1 and P2 have 3 S at 2.01 to 2.06 Å and 1 P at 2.26 Å. S1, S2, S3 and S4 have 1 S at 2.02 Å and 2 Nb at 2.48 to 2.51 Å. S5 and S9 have 1 P at 2.01 Å and 1 Nb at 2.62 Å (P–S–Nb 91 to 92°). S6 and S10 have 1 P at 2.02 to 2.03 Å, 1 Ag at 2.59 to 2.67 Å and 1 Nb at 2.72 Å. S7 has 1 P at 2.05 Å and 4 Ag (2 at 2.49 to 2.65 and 2 at 3.07 to 3.24 Å). S8 has 1 P at 2.06 Å and 3 Ag (1 at 2.50, 1 at 2.60 and 1 at 2.75 Å). The shortest Ag–P distance is 3.50 Å.", "DFT ends in this structure both from the starting structure and from a learned potential's guess.", "Formation energy: −0.487 eV per atom, from fcc Ag (space group Fm-3m), bcc Nb (space group Im-3m), black P (space group Cmce; measured enthalpies usually start from red P or else from white P, which lies higher) and orthorhombic S₈ (space group Fddd).", "Magnetism: no moments survive from a start with parallel spins.", "Band gap (r²SCAN): 1.91 eV, indirect, from Γ to a point near k = (0, 0, 0.17). At their nearest, the two edges' k-points lie 0.15 Å⁻¹ apart. The least direct gap is 1.94 eV, at Γ. Here k is in the reciprocal axes of the conventional cell."]}, "run_times": {"this_calculation": ["The learned potential PET-MAD, first guess at the structure, which DFT may not use (104 atoms): 31 s on 4 vCPUs (AMD EPYC).", "r²SCAN single point, 3 runs (104 atoms): from 53 s (16 k-points) to 1.9 min (6 k-points, spin-polarised) on 16 vCPUs, summing to 4.0 min.", "r²SCAN relaxation, 2 runs (104 atoms, 6 k-points): 75 s (11 steps) and 2.6 min (13 steps) on 16 vCPUs (AMD EPYC).", "r²SCAN single point with band energies, 2 runs (104 atoms, 6 k-points): 65 s (bands at 20 k-points) and 68 s (bands at 25 k-points) on 16 vCPUs (AMD EPYC).", "Together these used 2.7 vCPU-hours."]}}